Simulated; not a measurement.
{"formula": "Y4NiAl", "space_group": "F-43m", "property": "relaxed structure and formation energy", "method": {"name": "r²SCAN", "program": "dft", "known_error": "On alloys and other crystals with few anions or none in our tests, it missed measured formation enthalpies by 0.05 eV per atom and volumes by 1.5% on average. Its competing phases and elements may have used any of our builds. Put on one zero, their energies agreed within 0.13 meV per atom in nine of ten, but about one magnetic run in fifty ended in another state."}, "notes": ["A learned potential took the relaxation's first steps, and DFT finished it. No distortion of lower symmetry was looked for, except any that an order of spins or orbitals brings, so the crystal may be unstable against one.", "The hull is built from a list of measured and predicted phases of these elements, in the same method. Most of those were relaxed by a learned potential and then loosely by DFT, which in a few left the potential's cell as it was.", "In our tests the cohesive energies of 22 transition metals missed by 0.4 eV per atom on average, and a compound carries its elements' errors in proportion.", "The states at the Fermi level are averaged over about 0.1 eV.", "A label such as Y1 counts that element's sites, in the structure's order.", "The formation energy is relative to hcp Y (ferromagnetic in r²SCAN, unlike the real metal; the moments lower that metal by about 40 meV per Y atom), ferromagnetic fcc Ni and fcc Al.", "Our list of phases has no other structure of this formula, so none was compared."], "values": {"formation_energy_eV_per_atom": -0.316, "energy_above_hull_meV_per_atom": 0, "cohesive_energy_eV_per_atom": 4.44, "band_gap_eV": 0.0, "states_at_fermi_level_per_eV_per_atom": 1.01, "unenhanced_sommerfeld_coefficient_mJ_per_K2_per_mol_of_atoms": 2.37, "density_g_per_cm3": 4.84, "volume_Å3_per_atom": 25.22, "magnetic_order": "none", "dimensions_of_bonding": 3, "is_polar": false, "nearest_neighbours_Å": {"Y–Ni": 2.79, "Al–Al": 2.93, "Y–Al": 3.29}, "neighbours": {"Y1": "3 Ni at 2.79 Å, 3 Al at 3.34 Å and 6 Y (3 at 3.43 and 3 at 3.55 Å)", "Y2": "2 Al at 3.29 Å, 2 Ni at 3.43 Å and 10 Y (2 at 3.43 and 8 at 3.55 Å)", "Y3": "2 Ni at 2.79 Å (153° apart), 2 Al at 3.44 Å and 10 Y (6 at 3.55 and 4 at 3.63 Å)", "Ni": "9 Y (6 at 2.79 and 3 at 3.43 Å)", "Al": "3 Al at 2.93 Å and 9 Y (3 at 3.29, 3 at 3.34 and 3 at 3.44 Å) [icosahedron]"}, "lowest_mixture_of_other_formulas": [{"formula": "Y6Ni2Al", "space_group": "Immm", "share_of_atoms": 0.6, "formation_energy_eV_per_atom": -0.301, "structure_is_from": "Alexandria"}, {"formula": "Y8NiAl3", "space_group": "P6_3mc", "share_of_atoms": 0.4, "formation_energy_eV_per_atom": -0.332, "structure_is_by_analogy": true}], "energy_above_that_mixture_meV_per_atom": -2}, "structure": {"cell": {"a": 13.428}, "sites": [["Y", "16e", 0.1006, 0.1006, 0.1006], ["Y", "24f", 0.3129, 0, 0], ["Y", "24g", 0.5589, 0.25, 0.25], ["Ni", "16e", 0.8927, 0.8927, 0.8927], ["Al", "16e", 0.3272, 0.3272, 0.3272]], "relaxed_in": "r²SCAN", "before_relaxation": {"source": "a guess, made by putting other elements into another crystal's structure, and relaxing or resizing it with learned potentials", "space_group": "F-43m", "cell": {"a": 13.408}, "sites": [["Y", "16e", 0.1007, 0.1007, 0.1007], ["Y", "24f", 0.3129, 0, 0], ["Y", "24g", 0.5569, 0.25, 0.25], ["Ni", "16e", 0.892, 0.892, 0.892], ["Al", "16e", 0.3268, 0.3268, 0.3268]]}}, "notes_on_the_results": {"notes": ["The relaxed crystal is itself among the listed phases, one built by analogy with a form of Y₄NiIn.", "No lower state came from starting with parallel or opposed spins."]}, "run_times": {"relaxation_and_ground_state": ["The learned potential PET-OMat, first guess at the structure, which DFT may not use (24 atoms): 9 s on 4 vCPUs (AMD EPYC).", "r²SCAN single point, 2 runs (24 atoms): 20 s (4×4×4 k-mesh, light settings) and 32 s (16 k-points, spin-polarised) on 4 vCPUs (AMD EPYC).", "r²SCAN single point, 18 runs: from 15 s to 81 s (both of those: 24 atoms, 4×4×4 k-mesh, spin-polarised, light settings) on 16 vCPUs (AMD EPYC), summing to 8.8 min.", "r²SCAN relaxation (24 atoms, 4×4×4 k-mesh, 5 steps): 21 s on 16 vCPUs (AMD EPYC).", "r²SCAN single point with band energies (24 atoms, 5×5×5 k-mesh, bands at 32 k-points): 26 s on 16 vCPUs (AMD EPYC).", "Together these used 2.6 vCPU-hours."]}}